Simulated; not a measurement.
{"formula": "Fe4NiIr7", "space_group": "P-3m1", "property": "orbital make-up of the electronic states", "method": {"name": "r²SCAN, with Löwdin's projections of the states", "program": "our DFT code", "known_error": "In our tests on 61 crystals, our DFT code and VASP agreed within 0.05 eV on a centre and 1 point on a share nine times in ten, but another choice of orbitals often changes a share by 10 to 60% of itself, and typically moves a centre by 0.1 eV, or by 0.3 for an early metal's d and 0.7 for a metal's p."}, "notes": ["Our DFT code projects the states on free atoms' orbitals, made orthogonal by Löwdin's method, and our own script averages over energy, so counts and shares are approximate.", "A shell's centre is the mean energy of the middle 80% of its filled states, over all its element's atoms, and its marks are the means around their 10% and 90% points. Its count includes its share of the bonds, so a formally empty shell has one too.", "Energies are from the Fermi level, and states are counted down to −12 eV. A shell may have gaps between its marks, so its centre is a mean and needn't be a level. Weight in a distant band can pull a mark far out, and the centre too.", "Densities of states are of both spins, and are converged to about 5%, except beside narrow peaks and in dips. Those at the Fermi level are averaged over about 0.1 eV, so beside a steep edge they take in its tail.", "The rest of the states lies in shells that aren't named, such as most elements' outer s, or in no orbital, as between the atoms. Most metals' empty p shells aren't projected on, so their neighbours' counts and shares take in part of that weight.", "These states are calculated without spin–orbit coupling, which would split Ir 5d.", "The remaining notes are on the crystal's structure and ground state.", "r²SCAN puts the magnetic metals Cr, Fe and Co too low in energy beside many of their compounds, so one that has been made can seem unstable, most of all where that element is among its competing phases.", "r²SCAN can give a metal moments that are too large, or that the real one lacks, and can choose the wrong order."], "caution": "The crystal's structure or ground state is in some doubt; see the notes after the results.", "values": {"filled_shells": {"Fe 3d": {"electrons_per_atom": 6.6, "centre_eV": -3.18, "lower_mark_eV": -5.4, "upper_mark_eV": -0.8}, "Ni 3d": {"electrons_per_atom": 8.7, "centre_eV": -2.15, "lower_mark_eV": -4.3, "upper_mark_eV": -0.7}, "Ir 5d": {"electrons_per_atom": 8.0, "centre_eV": -3.62, "lower_mark_eV": -6.4, "upper_mark_eV": -0.8}}, "states_at_the_fermi_level_per_eV_per_atom": 0.91, "mean_states_per_eV_per_atom_in_ranges_from_the_fermi_level": {"−1.5 to 0 eV": 1.14, "−0.3 to 0 eV": 0.99, "0 to 0.3 eV": 0.89, "0 to 1.5 eV": 0.85}, "shares_at_the_fermi_level_percent": {"Ir 5d": 56, "Fe 3d": 28, "Ni 3d": 8, "the rest": 7}, "states_at_the_fermi_level_per_eV_per_atom_of_its_element": {"Fe 3d": 0.77, "Ni 3d": 0.92, "Ir 5d": 0.88}}, "structure": {"cell": {"a": 2.691, "c": 25.615}, "sites": [["Fe", "2d", "1/3", "2/3", 0.1636], ["Fe", "2d", "1/3", "2/3", 0.4173], ["Ni", "1a", 0, 0, 0], ["Ir", "1b", 0, 0, 0.5], ["Ir", "2c", 0, 0, 0.2453], ["Ir", "2d", "1/3", "2/3", 0.6646], ["Ir", "2d", "1/3", "2/3", 0.9186]], "relaxed_in": "r²SCAN", "starting_structure": "a calculated one from the Alexandria database"}, "ground_state": {"method": "r²SCAN", "program": "our DFT code", "energy_above_hull_meV_per_atom": 91, "magnetic_order": "ferrimagnetic"}, "notes_on_the_results": {"notes": ["Within 1.5 eV of the Fermi level the density of states, per eV and atom and averaged over about 0.1 eV, is highest (1.52) at −1.20 eV. Within 1.5 eV of the Fermi level it is lowest (0.60) at +0.70 eV.", "The remaining notes are on the crystal's structure and ground state.", "In its magnetic order, a distortion shifts atoms by up to 0.02 Å, which is averaged out in the structure that is given."]}, "run_times": {"this_property": ["Our DFT code, r²SCAN single point with density of states (12 atoms, 675 k-points, 2,352-point k-mesh for the density of states, spin-polarised): 4.8 min on 16 vCPUs (Intel Xeon)."]}}